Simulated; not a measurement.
{"formula": "Sr3Sn2O7", "space_group": "I4/mmm", "property": "lattice thermal conductivity", "of": {"temperature_K": 300}, "method": {"name": "harmonic phonons by finite displacements in r²SCAN", "program": "Our DFT code for the forces and phonopy 4.13 for the interpolation, with our own scripts for the force constants and sums", "known_error": "In our tests of r²SCAN, 11 of 136 crystals with a measured structure had an imaginary mode, and in 7 crystals whose lowest mode was at 20i to 73i cm⁻¹, VASP's lay within 9 cm⁻¹ of it."}, "notes": ["Wavevectors q are in the reciprocal axes of the conventional cell.", "The values leave out spin–orbit coupling.", "The remaining notes are on the crystal's structure and ground state.", "The gap in r²SCAN is typically 20 to 30% too narrow, by our tests."], "caution": "Some of these results are doubtful; see the notes after them.", "values": {"conductivity_W_per_m_K": null}, "structure": {"cell": {"a": 4.063, "c": 20.671}, "sites": [["Sr", "2a", 0, 0, 0], ["Sr", "4e", 0, 0, 0.1857], ["Sn", "4e", 0, 0, 0.4011], ["O", "2b", 0, 0, 0.5], ["O", "4e", 0, 0, 0.3021], ["O", "8g", 0, 0.5, 0.097]], "relaxed_in": "r²SCAN", "starting_structure": "a calculated one from the Alexandria database"}, "ground_state": {"method": "r²SCAN", "program": "our DFT code", "energy_above_hull_meV_per_atom": 14, "magnetic_order": "none"}, "notes_on_the_results": {"notes": ["No conductivity was calculated, since the Boltzmann equation needs every phonon to be real.", "There are imaginary modes at 2 of the 4 wavevectors that were calculated. The lowest calculated mode is 128i cm⁻¹ at q = (1/2, 1/2, 0). It has 96% of its kinetic energy on O. O moves furthest. So the crystal would distort at 0 K, unless zero-point motion prevents it. Heat can make such a structure stable, which harmonic phonons can't show.", "The remaining notes are on the crystal's structure and ground state.", "Another structure of this formula, one from the Materials Project in space group Cmcm, lies 13 meV per atom below the crystal."]}, "run_times": {"this_property": ["Our DFT code, r²SCAN single point (12 atoms, 200 k-points): 11 s on 4 vCPUs (AMD EPYC).", "Our DFT code, r²SCAN single point, 37 runs: from 10 s (12 atoms, 200 k-points) to 43 s (24 atoms, 100 k-points) on 16 vCPUs (AMD EPYC), summing to 13 min.", "Our DFT code, r²SCAN DFPT permittivity and Born charges with their ground state (12 atoms, 64 k-points, further k-points of its own for the field's response): 10 s on 16 vCPUs (AMD EPYC).", "phonopy, phonon spectrum and thermal properties from given force constants (12 atoms): 4 s on 4 vCPUs (AMD EPYC).", "phonopy, phonon density of states from given force constants (12 atoms): 3 s on 4 vCPUs (AMD EPYC).", "Together these used 3.4 vCPU-hours."]}}